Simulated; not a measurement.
{"formula": "AgGa3As2Se2", "space_group": "P-4m2", "property": "Seebeck coefficient against doping and temperature", "of": {"carriers": "holes"}, "method": {"name": "Boltzmann equation at a constant relaxation time, on HSE06's bands with spin–orbit coupling, as our own script fitted them to its levels and r²SCAN's", "program": "The DFT code and BoltzTraP2 26.3.1", "known_error": "In our tests on 16 doped crystals with gaps under 1 eV in r²SCAN, it missed 66 measured coefficients by 20 μV/K in the median, and nine in ten by under 70. Our checks add no k-points between the lines that a note describes, so a value can occasionally be off by several times what they show, above all where many bands cross near an edge, as in a supercell."}, "notes": ["Each mass is that of one parabolic band with as many holes and the same conductivity or Seebeck coefficient.", "The values without an axis are for grains of all orientations side by side.", "While one sign of carrier conducts, the coefficient depends on how the relaxation time changes with energy, and not on its length. The second set of values has scattering in proportion to the density of states, which in doped crystals missed measurements by more, nearly always falling short, and sometimes had the wrong sign.", "The highest power factor is sought among the dopings of 10¹⁷ to 10²¹ per cm³ that give the coefficient the carriers' own sign, and leave the Fermi level within 0.5 eV of the gap.", "Doping only moves the Fermi level in the static crystal's bands, which is crude at 10²¹ per cm³. Phonon drag and polarons are left out, and whether the crystal can be so doped or so heated isn't calculated.", "The remaining notes are on the crystal's structure and ground state.", "r²SCAN puts Cu's and Ag's filled d levels too high, so such a compound's gap is typically 0.6 to 1.1 eV too narrow, and can close."], "caution": "Some of these results are doubtful; see the notes after them.", "values": {"net_doping_per_cm3": [1e+18, 1e+19, 1e+20, 1e+21], "seebeck_coefficient_microvolt_per_K": {"300 K": [425, 256, 138, 46], "600 K": [598, 403, 226, 91], "900 K": [603, 476, 286, 125]}, "seebeck_coefficient_with_scattering_by_density_of_states_microvolt_per_K": {"300 K": [281, 104, 44, 24], "600 K": [438, 248, 101, 52], "900 K": [-220, 322, 169, 80]}, "seebeck_coefficient_by_axis_microvolt_per_K": {"a": {"300 K": [417, 251, 142, 53], "600 K": [605, 411, 237, 99], "900 K": [622, 487, 298, 132]}, "c": {"300 K": [455, 274, 123, -13], "600 K": [568, 372, 184, 22], "900 K": [514, 420, 227, 59]}}, "conductivity_over_relaxation_time_1e18_per_ohm_m_s": {"300 K": [0.054, 0.48, 3.9, 26], "600 K": [0.037, 0.37, 3.4, 25], "900 K": [0.033, 0.31, 3.0, 24]}, "conductivity_over_relaxation_time_by_axis_1e18_per_ohm_m_s": {"a": {"300 K": [0.064, 0.56, 4.4, 34], "600 K": [0.044, 0.43, 4.0, 34], "900 K": [0.04, 0.38, 3.7, 33]}, "c": {"300 K": [0.034, 0.33, 2.9, 8.4], "600 K": [0.023, 0.23, 2.0, 7.8], "900 K": [0.017, 0.16, 1.4, 7.0]}}, "undoped_seebeck_coefficient_microvolt_per_K": {"600 K": -574, "900 K": -390}, "undoped_seebeck_coefficient_with_scattering_by_density_of_states_microvolt_per_K": {"600 K": -736, "900 K": -479}, "undoped_seebeck_coefficient_by_axis_microvolt_per_K": {"a": {"600 K": -556, "900 K": -368}, "c": {"600 K": -625, "900 K": -451}}, "undoped_conductivity_over_relaxation_time_1e18_per_ohm_m_s": {"600 K": 0.00063, "900 K": 0.022}, "undoped_conductivity_over_relaxation_time_by_axis_1e18_per_ohm_m_s": {"a": {"600 K": 0.0007, "900 K": 0.025}, "c": {"600 K": 0.0005, "900 K": 0.017}}, "undoped_carriers_of_each_sign_per_cm3": {"600 K": 2000000000000000.0, "900 K": 8.1e+16}, "fermi_level_below_the_valence_band_top_eV": {"300 K": [-0.05, 0.01, 0.1, 0.27], "600 K": [-0.2, -0.08, 0.06, 0.26], "900 K": [-0.37, -0.2, -0.01, 0.24]}, "conductivity_mass_in_electron_masses": {"300 K": [0.52, 0.58, 0.73, 1.1], "600 K": [0.76, 0.77, 0.83, 1.1], "900 K": [0.91, 0.92, 0.95, 1.2]}, "seebeck_mass_in_electron_masses": {"300 K": [0.59, 0.71, 1.2, 1.6], "600 K": [1.1, 1.1, 1.3, 1.6], "900 K": [1.4, 1.4, 1.4, 1.6]}, "highest_power_factor_over_relaxation_time_1e10_W_per_m_K2_s": {"300 K": 8.0, "600 K": 22, "900 K": 38}, "doping_at_that_power_factor_per_cm3": {"300 K": 2e+20, "600 K": 4e+20, "900 K": 7e+20}, "seebeck_coefficient_at_that_power_factor_microvolt_per_K": {"300 K": 100, "600 K": 132, "900 K": 144}, "gap_of_these_bands_eV": 0.87}, "structure": {"cell": {"a": 3.992, "c": 11.979}, "sites": [["Ag", "1a", 0, 0, 0], ["Ga", "1d", 0, 0, 0.5], ["Ga", "2f", 0.5, 0.5, 0.2637], ["As", "2g", 0, 0.5, 0.3815], ["Se", "2g", 0, 0.5, 0.855]], "relaxed_in": "r²SCAN", "starting_structure": "a calculated one, made by putting other elements into a structure from the Materials Project or the Crystallography Open Database and relaxing it with the learned potential PET-OMat"}, "ground_state": {"method": "r²SCAN", "program": "dft", "energy_above_hull_meV_per_atom": 16, "magnetic_order": "none"}, "notes_on_the_results": {"notes": ["The bands are r²SCAN's, corrected by a fit to HSE06's own levels at 38 k-points. Near the edges the fit misses a point that is left out of it by about 2 meV, on average.", "The bands have a gap of 0.87 eV, against a gap of 0.38 eV in r²SCAN with spin–orbit coupling. HSE06 was made self-consistent on a thin k-mesh, which can widen a narrow gap by about 0.05 eV.", "Within 0.3 eV of their top, the valence bands have maxima at Γ (one valley), at Γ (one valley, 0.12 eV lower) and at a point near k = (0.1, 0.1, 0.5) (4 valleys, with one spin, 0.25 eV lower). Here k is in the reciprocal axes of the conventional cell. Valleys with a barrier of under 15 meV between them count as one. Where the coupling parts the spins, a valley that is named for a point may lie beside it. Where two bands cross, the interpolation can make the crossing look like a valley.", "The sums count the calculated bands' states within 1.2 eV of the band edges, with BoltzTraP2's limit on the Fermi function's argument (fd._FD_XMAX) set to 60. For the second set, our script finds the mean squared velocity at each energy in bins of 0.005 meV, on up to eight randomly shifted k-meshes.", "BoltzTraP2 interpolated the bands from 503 k-points that symmetry leaves distinct, and misses further points near the edges by about 1 meV. The crystal's lattice planes lie up to 12.0 Å apart, so each k-point near a band edge was put on a line of 16 across the zone, at right angles to those planes. As a check, the sums were repeated with lines of half as many, and with a Fourier series that is smoother from one line to the next, each time with other random shifts. That changes the given tables of Seebeck coefficients and conductivities by 1% or less, with a coefficient's size taken as at least 86 μV/K and at most 500.", "The undoped crystal's own electrons and holes change the coefficient by 10 μV/K or more up to 10¹⁸ per cm³ at 900 K, and the second set's often at heavier doping and lower temperature too. Those values hang on the gap, and on giving electrons and holes the same relaxation time.", "The undoped values hang on the gap, and the coefficient above all on the assumption that electrons and holes have the same relaxation time. At 600 and 900 K they hold only for a perfect crystal, since a real one's defects can outnumber so few carriers. At 300 K so few carriers cross the gap that they aren't given."]}, "run_times": {"this_property": ["r²SCAN+SOC single point with band energies, 7 runs (8 atoms, 100 k-points): from 17 s (bands at 24 k-points) to 44 s (bands at 121 k-points) on 16 vCPUs, summing to 4.2 min.", "r²SCAN+SOC single point with band energies, 4 runs (8 atoms, 100 k-points): from 22 s (bands at 6 k-points) to 41 s (bands at 8 k-points) on 4 vCPUs (AMD EPYC), summing to 2.2 min.", "Gaussian-process model of a hybrid's correction to the bands, 3 runs: 1 to 2 s each on 4 vCPUs (Intel Xeon), summing to 5 s.", "HSE06+SOC single point with band energies, 2 runs (8 atoms, 18 k-points, light settings): 2.9 min (bands at 14 k-points) and 3.2 min (bands at 18 k-points) on 16 vCPUs (AMD EPYC).", "BoltzTraP2, band interpolation and Boltzmann transport, 3 runs (8 atoms, 12 bands): from 23 s to 28 s (both of those: 503 irreducible k-points) on 4 vCPUs (AMD EPYC), summing to 78 s.", "BoltzTraP2, band interpolation and search for valleys (8 atoms, 12 bands, 147 irreducible k-points): 10 s on 4 vCPUs (AMD EPYC).", "Together these used 3.0 vCPU-hours."]}}